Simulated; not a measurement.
{"formula": "LuNi2B2C", "space_group": "I4/mmm", "property": "phonon-limited electrical resistivity", "method": {"name": "Harmonic phonons and their coupling to the electrons by linear response in r²SCAN, without spin–orbit coupling, and then the Boltzmann equation, whose result our own script scales to the converged plasma energy", "program": "dft", "known_error": "In our tests it gave 0.35 to 1.6 times the measured resistivities of 37 compounds, and typically 0.85 times."}, "notes": ["The mesh of phonons stands for a supercell 14 Å wide. The electrons' smearing of 0.4 eV, with which the phonons were calculated, can hide a weak charge-density wave. For the sums over the Fermi surface, the phonons and their coupling were interpolated onto a much denser mesh.", "The resistivity that is given without an axis is the inverse of the conductivity's mean over directions, the mean free path is a mean too, and the plasma energy a root mean square.", "In our tests on 20 superconductors, λ in r²SCAN was typically 1.5 times the value inferred from experiment."], "caution": "Some of these results are doubtful; see the notes after them.", "structure": {"cell": {"a": 3.439, "c": 10.55}, "sites": [["Lu", "2a", 0, 0, 0], ["Ni", "4d", 0, 0.5, 0.25], ["B", "4e", 0, 0, 0.3589], ["C", "2b", 0, 0, 0.5]], "relaxed_in": "r²SCAN", "starting_structure": "a calculated one from the Materials Project"}, "values": {"resistivity_300K_microohm_cm": 41, "resistivity_by_axis_300K_microohm_cm": {"a": 41, "c": 43}, "resistivity_rise_300K_percent_per_K": 0.41, "resistivity_77K_microohm_cm": 5.3, "resistivity_of_8nm_wire_along_best_of_three_axes_300K_microohm_cm": 51, "current_weighted_mean_free_path_300K_nm": 3.0, "drude_lifetime_300K_fs": 5.1, "electronic_thermal_conductivity_by_wiedemann_franz_300K_W_per_m_K": 18, "plasma_energy_eV": 4.8, "plasma_energy_by_axis_eV": {"a": 4.9, "c": 4.7}, "root_mean_square_fermi_speed_1e6_m_per_s": 0.4, "states_of_both_spins_at_fermi_level_per_eV_per_atom": 0.58, "electron_phonon_coupling_lambda": 1.15, "transport_electron_phonon_coupling": 1.1, "phonon_energy_below_which_half_of_the_transport_coupling_lies_meV": 19, "phonon_energy_below_which_half_of_the_resistivity_at_77K_lies_meV": 14}, "measured": ["The measured resistivity is 46.8 μΩ cm, in the basal plane, at room temperature, on a single crystal (quoted by Bhatnagar et al., Physical Review B, 1997).", "A measured resistivity includes scattering by defects, and in a magnet by spins.", "Measured: electron–phonon coupling constant 1.14 (single crystal, by McMillan's formula, from Tc and the Debye temperature).", "Measured: plasma energy 4 eV (single crystal).", "Measured: plasma energy 3.3 eV (in the basal plane, at room temperature, by infrared reflectance, on a single crystal).", "Measured: plasma energy 4 eV (quoted from Bommeli et al. 1997).", "Measured: plasma energy 3.3 eV (in the basal plane, infrared reflectance).", "Measured: resistivity 36 μΩ cm (single crystal, 300 K, dc transport).", "Measured: resistivity 47 μΩ cm (single crystal, 300 K)."], "ground_state": {"method": "r²SCAN", "program": "dft", "energy_above_hull_meV_per_atom": 0, "magnetic_order": "none"}, "notes_on_the_results": {"notes": ["The density of states is averaged over much less than 0.1 eV, and a mean over that range differs from it.", "In μΩ cm, the resistivity is 1207 times the transport coupling, λ_tr, over the square of the plasma energy in eV, times 0.87 for how fully 300 K excites the phonons, and times 0.83 for the rest: the current favours the states that scatter least, and the bands change within kT of the Fermi level. The rise with temperature and the value at 77 K are by Ziman's formula, which at 77 K lay 10 to 80% above the full Boltzmann equation in our tests.", "The mean free path is so short that a real crystal's resistivity would begin to saturate, below the value given. The wire is a square one along a, the best of three directions at right angles, whose walls scatter every electron diffusely. Wires in other directions may differ: in our two tests on cubic metals, they gave up to 7% more in NiAl, and about twice as much in ReO₃.", "The mean free path isn't scaled to the converged plasma energy, and its convergence with the mesh for the Fermi surface wasn't checked. With an eighth of the points on the mesh for the Fermi surface, the resistivity comes out within 1%, and changes by up to 2% along single directions, and the wire's differs by 1%. The density of states on the mesh for the Fermi surface is 4% above the converged one, so λ is probably about as much too high. The figure that is given for the states at the Fermi level is the converged one, and not the mesh's. The phonons' own mesh wasn't refined. At q = (0.5, 0, 0.5) in the reciprocal axes of the cell that is given, where a distortion would double the primitive cell, the phonons are merely interpolated, so an instability there could be missed.", "The Fermi level lies on a narrow peak, where the density of states is 27% above its mean over about 0.2 eV either way. The smeared phonons don't feel that peak, and scattering would wash it out, so λ may be too high. Spin fluctuations are left out, and if they are strong here they would add to the resistivity."]}, "run_times": {"this_property": ["r²SCAN single point, 2 runs (6 atoms): 3 s (147 k-points) and 7 s (1,600 k-points) on 4 vCPUs (AMD EPYC 9R45).", "r²SCAN relaxation (6 atoms, 576 k-points, 4 steps): 10 s on 4 vCPUs (Intel Xeon 6975P-C).", "r²SCAN DFPT electron–phonon coupling with its ground state, Boltzmann resistivity and Eliashberg equations (6 atoms, 256 k-points, 32-point q-mesh, 6,912-point fine k- and q-mesh): 21 min on 16 vCPUs (AMD EPYC).", "Together these used 5.7 vCPU-hours."]}}